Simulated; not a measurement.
{"formula": "Ti2NiPtSn2", "space_group": "Pm", "property": "Bader charges", "method": {"name": "r²SCAN, with Bader's analysis of the density", "program": "our DFT code", "known_error": "In our tests on over 100 crystals, our DFT code's and VASP's mean charges of an element differed by 0.01 e in the median, and by about 0.3 e at most, in perchlorates, where our DFT code's match a calculation with all the electrons."}, "notes": ["Sites are numbered by element in the order of the structure's list, and are given only where an element's atoms differ by 0.05 e or more.", "A Bader charge is not an oxidation state: in a salt it's usually smaller, and in an alloy it also counts how the atoms share the space.", "Our own script averages the atoms' charges, and gives any maximum of the density on a bond between two like atoms of a non-metal or metalloid to those atoms.", "The values leave out spin–orbit coupling.", "The remaining notes are on the crystal's structure and ground state.", "In an intermetallic compound, boride, carbide or silicide of a transition metal, the gap in r²SCAN can be too wide as well as too narrow."], "values": {"mean_charges_e": {"Ti": 1.47, "Ni": -1.14, "Pt": -1.89, "Sn": 0.05}, "charges_of_unlike_sites_e": {"Ti1": 1.39, "Ti2": 1.47, "Ti3": 1.5, "Ti4": 1.51, "Ti5": 1.46, "Ti6": 1.51, "Ti7": 1.43, "Ti8": 1.47, "Sn1": 0.21, "Sn2": -0.13, "Sn3": 0.06, "Sn4": 0.05, "Sn5": -0.1, "Sn6": 0.05, "Sn7": 0.39, "Sn8": -0.12}, "mean_basin_volumes_Å3": {"Ti": 11.2, "Ni": 17.6, "Pt": 26.0, "Sn": 22.5}}, "structure": {"cell": {"a": 7.426, "b": 4.276, "c": 14.199, "beta": 99.83}, "sites": [["Ti", "1a", 0, 0, 0], ["Ti", "1a", 0.2443, 0, 0.7514], ["Ti", "1a", 0.4924, 0, 0.502], ["Ti", "1a", 0.7455, 0, 0.2429], ["Ti", "1b", 0.0009, 0.5, 0.5023], ["Ti", "1b", 0.2437, 0.5, 0.2429], ["Ti", "1b", 0.4983, 0.5, 0.0023], ["Ti", "1b", 0.7536, 0.5, 0.7538], ["Ni", "1a", 0.1845, 0, 0.5647], ["Ni", "1a", 0.6855, 0, 0.0619], ["Ni", "1a", 0.9387, 0, 0.8153], ["Ni", "1b", 0.1849, 0.5, 0.0607], ["Pt", "1a", 0.431, 0, 0.3083], ["Pt", "1b", 0.4354, 0.5, 0.8145], ["Pt", "1b", 0.6852, 0.5, 0.5655], ["Pt", "1b", 0.9346, 0.5, 0.3087], ["Sn", "1a", 0.1232, 0, 0.3817], ["Sn", "1a", 0.3694, 0, 0.1159], ["Sn", "1a", 0.6367, 0, 0.88], ["Sn", "1a", 0.8852, 0, 0.6315], ["Sn", "1b", 0.1141, 0.5, 0.878], ["Sn", "1b", 0.36, 0.5, 0.6233], ["Sn", "1b", 0.622, 0.5, 0.3751], ["Sn", "1b", 0.8705, 0.5, 0.1159]], "relaxed_in": "r²SCAN", "starting_structure": "a calculated one from the Open Quantum Materials Database"}, "ground_state": {"method": "r²SCAN", "program": "our DFT code", "energy_above_hull_meV_per_atom": 16, "magnetic_order": "none"}, "run_times": {"this_property": ["Our DFT code, r²SCAN single point with Bader charges (24 atoms, 100 k-points): 75 s on 16 vCPUs (AMD EPYC)."]}}